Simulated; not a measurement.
{"formula": "LaZnF5", "space_group": "C2/c", "property": "lattice thermal conductivity", "of": {"temperature_K": 600}, "method": {"name": "the phonons' Boltzmann equation with three-phonon, four-phonon and isotope scattering, and wave-like tunnelling between branches, on forces from r²SCAN", "program": "The DFT code, phono3py 4.13 and FourPhonon 1.3, with our own scripts for the force constants", "known_error": "In our tests near 300 K, some in PBEsol, crystals that were too anharmonic for this method or had imaginary modes came out at 0.3 to 4 times the measured value."}, "notes": ["The crystal is taken as perfectly ordered, and any mixing of its elements on one kind of site, as in a solid solution, would usually lower the conductivity, and greatly if their masses differ widely.", "An element's sites are numbered in the order in which the structure lists them.", "Wavevectors q are in the reciprocal axes of the conventional cell.", "The remaining notes are on the crystal's structure and ground state.", "The gap of a halide in r²SCAN is typically 25 to 35% too narrow, by our tests."], "caution": "Some of these results are doubtful; see the notes after them.", "structure": {"cell": {"a": 9.331, "b": 6.761, "c": 7.967, "beta": 115.22}, "sites": [["La", "4e", 0, 0.443, 0.25], ["Zn", "4a", 0, 0, 0], ["F", "4e", 0, 0.0861, 0.25], ["F", "8f", 0.0106, 0.304, 0.9692], ["F", "8f", 0.2307, 0.0219, 0.6181]], "relaxed_in": "r²SCAN", "starting_structure": "a calculated one from the Alexandria database"}, "values": {"conductivity_W_per_m_K": null}, "ground_state": {"method": "r²SCAN", "program": "dft", "energy_above_hull_meV_per_atom": 103, "magnetic_order": "none"}, "notes_on_the_results": {"notes": ["The conductivity isn't settled, since in displacements as large as thermal motion's at 600 K the cubic forces are 31.7% of the harmonic ones, and we trust force constants of the lattice at rest only up to 30%. The fitted force constants give no imaginary phonon.", "Its phonons' widths are on average 32.3% of their frequencies, counting none as over 100%, where we trust this perturbation theory only up to 8%. Without four-phonon scattering, whose calculated rates are unsure once they are so high, the mean width would be 15.7%. The solution itself came to 0.85 W/(m K), as a mean over directions. That and the figures below may be far off, and count as no values. In our tests, crystals that were too anharmonic mostly came out at 0.4 to 0.9 times their measured conductivities, but CuI at 4 times. The force constants were fitted to the forces in 100 randomly displaced supercells, with Born charges found by perturbation theory with r²SCAN.", "By direction, the solution came to 0.99 W/(m K) along a, 0.73 along b and 0.78 along c, and its principal values are 0.73, 0.78 and 1.04. The lowest lies along b.", "The heat capacity is 2.47 MJ/(m³ K). In displacements as large as classical thermal motion's, the cubic forces are 32% of the harmonic ones. The strongest bonds set that figure, which says little of a loosely held atom. Over all the modes, most of which carry little heat, the phonons' widths are on average 32.3% of their frequencies, and would be 15.7% without four-phonon scattering. Four-phonon collisions make 47% of the scattering of those that carry the heat.", "Half of the heat is carried by phonons below 118 cm⁻¹, and nine tenths below 404, in a spectrum that reaches 579. Half is carried by free paths of over 0.28 nm, in modes that hold 8.7% of the heat capacity. Half is carried by phonons that are faster than 2.2 km/s, and half by those that live longer than 0.14 ps. These medians follow whichever modes still carry the heat, so more scattering can raise them.", "By frequency, in steps of 50 cm⁻¹ from zero, the shares of the heat are 24, 22, 10, 9, 8, 6, 4, 5, 4 and 5%, with 2% above 500. By branch, counted from the lowest at each wavevector, the first 6 carry 12, 8, 7, 8, 3 and 3%, and the other 36 together 60%.", "These are the 8 modes with the largest shares of the heat on this mesh of 630 wavevectors, each with its number of equivalent wavevectors, its frequency, speed and lifetime, and their joint share: branch 4 at q = (0, 0, 1/7), ×2, 33 cm⁻¹, 5.0 km/s, 1.5 ps, 1.6%; branch 1 at q = (0, 2/9, 1/7), ×4, 28 cm⁻¹, 5.0 km/s, 1.1 ps, 1.6%; branch 1 at q = (0, 1/9, 1/7), ×4, 20 cm⁻¹, 2.4 km/s, 3.2 ps, 1.3%; branch 1 at q = (1/5, 1/9, 0), ×4, 18 cm⁻¹, 2.3 km/s, 2.9 ps, 1.2%; branch 4 at q = (1/5, 0, −1/7), ×2, 40 cm⁻¹, 6.2 km/s, 0.59 ps, 1.1%; branch 1 at q = (0, 0, 1/7), ×2, 16 cm⁻¹, 2.6 km/s, 3.2 ps, 1.0%; branch 3 at q = (2/5, 0, −1/7), ×2, 37 cm⁻¹, 4.8 km/s, 1.1 ps, 0.8%; branch 2 at q = (0, 1/9, 0), ×2, 15 cm⁻¹, 2.6 km/s, 3.1 ps, 0.8%. The modes nearest Γ also stand for the longer waves that the mesh misses, so their shares, and those of the lowest frequencies, depend on the mesh. The four-phonon rates are sampled at random, so the lifetime and share of a mode that is scattered mostly that way can be far off.", "It would be 45% higher without four-phonon scattering, the same with one isotope of each element, and the same by relaxation times, which treat every collision as resisting the flow. Tunnelling between modes gives 72% of it, or 0.61 W/(m K), which is left out of the shares of the heat above. In grains of 100 nm, whose walls scatter every phonon, it is 0.85 W/(m K), or 100% as much. That includes 0.61 W/(m K) of tunnelling, which was calculated again with the walls' scattering added to the modes' widths. Of the heat in those grains, tunnelling aside, half is carried below 120 cm⁻¹ and nine tenths below 405, and the lowest three branches carry 26%. With tunnelling, the conductivity within such a grain is 0.99 W/(m K) along a, 0.73 along b and 0.78 along c. Tunnelling isn't calculated again for the mean values without four-phonon scattering and with one isotope of each element, but is held at 0.61 W/(m K).", "By the fitted force constants, the lowest optical mode at Γ is 25 cm⁻¹, with 100% of its kinetic energy on F (54% on F3 and 42% on F2); and the lowest mode of the waves that double the cell, at the zone-boundary point q = (1, 0, 0), is 26 cm⁻¹, moving the atoms mostly along c, with 55% of its kinetic energy on La, 23% on F (13% on F2) and 22% on Zn. Under 40 cm⁻¹ the fit can be off by tens of cm⁻¹, and can hide a weak instability. A mode can be low because its atoms are heavy, so these shares needn't show which atom is held most loosely.", "At 600 K its phonons are strongly damped. Heat then also shifts their frequencies, which is left out, and can change the value by a third or more.", "A separate calculation of its harmonic spectrum, by frozen waves, found no imaginary mode at its own wavevectors."]}, "run_times": {"this_property": ["Drawing of randomly displaced supercells: 2 s on 4 vCPUs (AMD EPYC).", "r²SCAN single point, 22 runs: from 17 s (42 atoms, 4 k-points) to 40 s (42 atoms, 2×2×2 k-mesh) on 4 vCPUs (Intel Xeon), summing to 10 min.", "r²SCAN single point, 82 runs: from 5 s (42 atoms, 12 k-points) to 41 s (70 atoms, 6 k-points) on 16 vCPUs, summing to 18 min.", "r²SCAN DFPT permittivity and Born charges with their ground state (14 atoms, 48 k-points, further k-points of its own for the field's response): 14 s on 16 vCPUs (Intel Xeon).", "phono3py and FourPhonon, phonon Boltzmann transport with three-phonon scattering and randomly sampled four-phonon processes, after a fit of force constants to given forces (14 atoms, 630 three-phonon q-points): 6.2 min on 16 vCPUs (AMD EPYC).", "Together these used 7.1 vCPU-hours."]}}